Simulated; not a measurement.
{"subject": "A step of wet etching: the Si–O bond of Si(OH)₂F–OH, attacked in water by H₂PO₄⁻, with 3 further water molecules", "context": "The molecule can be a dissolved product of etching. The etchant is met in hot phosphoric acid. Clusters and etchants are crossed systematically, so this needn't be a workable etch, and one step's rate isn't a film's etch rate.", "cluster_smiles": "O[Si:1](O)(F)[OH:2]", "etchant_smiles": "[O-:3]P(O)(O)=O", "numbered_atoms": "1 is the centre, 2 leaves it, and 3 or an atom like it attacks. Protons on N, O, S and halogens are free to move, so the names are of the starting forms.", "total_charge": -1, "method": {"search": "A learned potential (OrbMol-v2), with a correction for the solvent that we fitted to DFT, searched at random for the complexes, intermediates and saddles, with protons passing directly or by way of the other molecules. It kept only paths on which the named etchant breaks the named bond, though a water may bind the centre too, and which leave the cluster's other bonds whole. So an attack by another of the molecules, on another bond or on a capping group may be faster. Most of that search ran on a quicker network that we taught to copy the potential, which then refined the lowest. All structures are closed shells, so no path by way of radicals, or of the solid's own electrons and holes, was searched.", "structures_and_vibrations": "B3LYP-D4 in PySCF, in a C-PCM continuum of water with SMD's radii (but at least 2 Å for metals), then converged the lowest candidates, followed each saddle downhill to both its ends by relaxations in short steps, and gave the vibrations, by differences of its forces. Its basis is def2-SVP on H to F, and def2-TZVP on heavier atoms without the main groups' f functions, with diffuse functions on N, chalcogens and halogens. Every structure, vibration and energy here is from DFT or beyond. ", "energies": "Final energies are single points by PySCF, in the def2-TZVPD basis with density fitting, in SMD's continuum of water at 25 °C, with SMD18's radii for Br and I and at least 2 Å for each metal. Elements past Kr have def2's scalar-relativistic core potentials, and there is no other relativity, no spin–orbit coupling and no counterpoise correction. The second continuum is C-PCM, with 1.2 times the van der Waals radii (1.32 Å for H, and at least 2.4 Å for metals) and no surface tensions. The values in a vacuum are on the same structures. There most ions with two or more negative charges don't bind their last electrons, which only the basis holds in. CCSD(T) is a composite estimate of its basis limit in a vacuum, with ωB97M-V's solvation energy added: Hartree–Fock in quadruple zeta, MP2's correlation extrapolated from triple and quadruple zeta (both by PySCF), and Psi4's DLPNO-CCSD(T) less its local MP2 in triple zeta, with its normal cut-offs, but for a tight one on pairs and looser ones on triples. The bases are jun-cc-pV(n+d)Z for H, B to F and Al to Cl, cc-pwCVnZ for the d block, and aug-cc-pwCVnZ less its highest diffuse shell for the heavier p block, with core potentials from Cu on. The d block's outer cores and the heavier p block's d shells are correlated, and other cores are frozen. On 14 small reactions of ours, the local approximation was 0.014 eV (0.6% of their mean size) from canonical CCSD(T) on average, and at most 0.04 eV (3%), and bound every complex a little too weakly.", "charges_and_bond_orders": "Charges, Wiberg's bond orders (both in intrinsic atomic orbitals) and frontier levels are ωB97M-V's in SMD. Atoms are numbered by their lines in that point's own structure, and angles are in degrees.", "free_energies": "A free energy adds to each method's energy the zero-point and thermal terms of a rigid rotor and harmonic oscillator, with Grimme's free-rotor entropy for soft modes, at 1 mol/L. Each state is the lowest arrangement that was found for it, with no symmetry number or entropy of conformers, so values are for one bond. Changes of conformer and of hydrogen bonds, the moves of protons away from an intermediate's centre or within the reactants' and products' complexes, and a metal's uptake of water are all taken to be fast.", "barriers_and_rates": "The barrier is the largest rise in free energy along the path, from the separate reactants, their complex, or any intermediate that is reached before that rise's top. B3LYP-D4, with estimated thermal terms, judges which minima off the path are so reached. But where such a minimum seemed deep enough to raise the barrier, and its way in lay within about 30 kJ/mol of that top, ωB97M-V at 25 °C settles it for all methods. Every method's barrier is along the path that is lowest by ωB97M-V, which needn't be its own lowest. Rates are Eyring's, with no tunnelling or recrossing. The continuum is that of pure water at 25 °C at every temperature, which is a rough stand-in for a hot or concentrated bath, and its own entropy is counted in the energy. Bringing molecules together costs a gas's entropy here, so a barrier from the separate reactants probably grows too fast with temperature, by roughly 15 kJ/mol in 100 K, and these rates give no reliable activation energy."}, "known_errors": "These calculations missed their check against measurements, in every method. On 31 measured rates of molecules in water, ωB97M-V's barriers are 13 kJ/mol (17%) off on average, which is over a hundredfold in rate. It orders 49 of 53 clearly different pairs of molecules' rates rightly, but its differences are about as far off as the measured ones are large. Against 19 etch rates of Si, Ge and their compounds, each taken as one site's barrier, it's 27 kJ/mol (30%) off, and orders only 16 of 21 clear pairs rightly, so it doesn't predict selectivities. Its 22 activation energies are 30 kJ/mol (51%) too low on average. No molecule tested an oxidation, fluoride's attack on Si, or any bond of Si or Ge but Si–O, and nothing tested HfO₂, ZrO₂, a low-k film or any III–V compound but AlN. For Si–O bonds, ωB97M-V's barriers are 13 kJ/mol (19%) too high on average for four methylsiloxanes with H₃O⁺ and OH⁻, but 30 (30%) too low against six etch rates of silica. In our own tests, three new searches in place of the one, with an earlier and less thorough way of following them up, moved 102 barriers by 4 kJ/mol (6%) on average, 13 of them by over 10, and by at most 26. Converging and vibrating the structures again in a triple-zeta basis on every atom moved 21 smaller cases' barriers by 1.2 kJ/mol (1.4%) on average, and by at most 4. The forces leave out the grid's response. Adding it, on a finer grid, moved 34 structures' free energies by 0.3 kJ/mol on average (0.4% of a typical barrier), and by at most 3.", "separate_reactants": {"about": "The zero of every level is the cluster alone at 1 mol/L, and the etchant together with its waters at 1 mol/L, each in the continuum.", "cluster": {"centre": "Si2", "centre's_charge": 2.03, "centre's_neighbours": [{"atoms": "Si2–O4", "group": "OH, which leaves", "length_ang": 1.617, "bond_order": 0.77, "charge": -0.91, "hydrogen_bonds_accepted": 0}, {"atoms": "Si2–O1", "group": "OH", "length_ang": 1.621, "bond_order": 0.77, "charge": -0.91, "hydrogen_bonds_accepted": 0, "angle_from_the_leaving_atom": 104}, {"atoms": "Si2–O3", "group": "OH", "length_ang": 1.624, "bond_order": 0.77, "charge": -0.92, "hydrogen_bonds_accepted": 0, "angle_from_the_leaving_atom": 110}, {"atoms": "Si2–F5", "group": "F", "length_ang": 1.612, "bond_order": 0.62, "charge": -0.59, "hydrogen_bonds_accepted": 0, "angle_from_the_leaving_atom": 111}], "highest_filled_eV": -11.903, "lowest_empty_eV": 0.567}, "etchant_with_its_waters": {"molecules": "H₂PO₄⁻ + 3 H₂O", "highest_filled_eV": -10.132}}, "mechanism": "associative: the centre takes a new group, and the bond breaks afterwards", "lowest_path_found": [{"point": "the reactants' complex", "molecules": "SiH₃O₃F + H₂PO₄⁻ + 3 H₂O", "free_energy_at_25_C_kJ_per_mol": {"ωB97M-V": -1.2, "PBE0-D3(BJ)": -8.7, "r²SCAN-D4": -11.6, "LC-ωPBE-D3(BJ)": -0.9, "ωB97M-V in C-PCM": -10.6}, "energy_without_thermal_terms_by_ωB97M-V_kJ_per_mol": -67.8, "centre": "Si2", "centre's_charge": 1.99, "centre's_neighbours": [{"atoms": "Si2–O5", "group": "OH, which leaves", "length_ang": 1.62, "bond_order": 0.79, "charge": -0.94, "hydrogen_bonds_accepted": 0}, {"atoms": "Si2–O1", "group": "OH", "length_ang": 1.619, "bond_order": 0.79, "charge": -0.95, "hydrogen_bonds_accepted": 0, "angle_from_the_leaving_atom": 116}, {"atoms": "Si2–O3", "group": "OH", "length_ang": 1.63, "bond_order": 0.75, "charge": -0.92, "hydrogen_bonds_accepted": 1, "angle_from_the_leaving_atom": 110}, {"atoms": "Si2–F4", "group": "F", "length_ang": 1.612, "bond_order": 0.61, "charge": -0.59, "hydrogen_bonds_accepted": 0, "angle_from_the_leaving_atom": 103}]}, {"point": "saddle 1", "what": "Between the two ends of its descents, Si2–O10 forms.", "unstable_mode_per_cm": "134i", "that_mode_mostly_changes": ["Si2–O10"], "free_energy_at_25_C_kJ_per_mol": {"ωB97M-V": 19.9, "PBE0-D3(BJ)": 19.6, "r²SCAN-D4": 15.6, "LC-ωPBE-D3(BJ)": 21.4, "ωB97M-V in C-PCM": 11.9}, "energy_without_thermal_terms_by_ωB97M-V_kJ_per_mol": -42.4, "centre": "Si2", "centre's_charge": 1.95, "centre's_neighbours": [{"atoms": "Si2–O5", "group": "OH, which leaves", "length_ang": 1.66, "bond_order": 0.69, "charge": -0.88, "hydrogen_bonds_accepted": 1}, {"atoms": "Si2–O1", "group": "OH", "length_ang": 1.644, "bond_order": 0.74, "charge": -0.92, "hydrogen_bonds_accepted": 0, "angle_from_the_leaving_atom": 117}, {"atoms": "Si2–O3", "group": "OH", "length_ang": 1.628, "bond_order": 0.78, "charge": -0.93, "hydrogen_bonds_accepted": 0, "angle_from_the_leaving_atom": 117}, {"atoms": "Si2–F4", "group": "F", "length_ang": 1.646, "bond_order": 0.56, "charge": -0.62, "hydrogen_bonds_accepted": 0, "angle_from_the_leaving_atom": 99}, {"atoms": "Si2–O10", "group": "O(P)", "length_ang": 2.321, "bond_order": 0.21, "charge": -1.05, "hydrogen_bonds_accepted": 0, "angle_from_the_leaving_atom": 81}]}, {"point": "intermediate 1", "what": "an adduct", "molecules": "SiH₅PO₇F⁻ + 3 H₂O", "free_energy_at_25_C_kJ_per_mol": {"ωB97M-V": 8.2, "PBE0-D3(BJ)": 7.3, "r²SCAN-D4": 4.1, "LC-ωPBE-D3(BJ)": 6.0, "ωB97M-V in C-PCM": -2.1}, "energy_without_thermal_terms_by_ωB97M-V_kJ_per_mol": -59.8, "centre": "Si2", "centre's_charge": 1.91, "centre's_neighbours": [{"atoms": "Si2–O5", "group": "OH, which leaves", "length_ang": 1.687, "bond_order": 0.66, "charge": -0.88, "hydrogen_bonds_accepted": 1}, {"atoms": "Si2–O1", "group": "OH", "length_ang": 1.663, "bond_order": 0.73, "charge": -0.94, "hydrogen_bonds_accepted": 0, "angle_from_the_leaving_atom": 120}, {"atoms": "Si2–O3", "group": "OH", "length_ang": 1.685, "bond_order": 0.67, "charge": -0.88, "hydrogen_bonds_accepted": 1, "angle_from_the_leaving_atom": 119}, {"atoms": "Si2–F4", "group": "F", "length_ang": 1.722, "bond_order": 0.49, "charge": -0.66, "hydrogen_bonds_accepted": 0, "angle_from_the_leaving_atom": 91}, {"atoms": "Si2–O10", "group": "O(P)", "length_ang": 1.802, "bond_order": 0.48, "charge": -1.0, "hydrogen_bonds_accepted": 0, "angle_from_the_leaving_atom": 88}]}, {"point": "saddle 2", "what": "Between the two ends of its descents, Si2–O5 breaks and H17 moves from O6 to O5.", "unstable_mode_per_cm": "809i", "that_mode_mostly_changes": ["O5–H17", "O6–H17"], "free_energy_at_25_C_kJ_per_mol": {"ωB97M-V": 30.5, "PBE0-D3(BJ)": 26.4, "r²SCAN-D4": 20.9, "LC-ωPBE-D3(BJ)": 26.3, "ωB97M-V in C-PCM": 23.5}, "energy_without_thermal_terms_by_ωB97M-V_kJ_per_mol": -25.5, "centre": "Si2", "centre's_charge": 1.93, "centre's_neighbours": [{"atoms": "Si2–O5", "group": "OH, which leaves", "length_ang": 1.855, "bond_order": 0.46, "charge": -0.8, "hydrogen_bonds_accepted": 1}, {"atoms": "Si2–O1", "group": "OH", "length_ang": 1.664, "bond_order": 0.72, "charge": -0.92, "hydrogen_bonds_accepted": 0, "angle_from_the_leaving_atom": 91}, {"atoms": "Si2–O3", "group": "OH", "length_ang": 1.662, "bond_order": 0.73, "charge": -0.92, "hydrogen_bonds_accepted": 0, "angle_from_the_leaving_atom": 93}, {"atoms": "Si2–F4", "group": "F", "length_ang": 1.702, "bond_order": 0.49, "charge": -0.62, "hydrogen_bonds_accepted": 1, "angle_from_the_leaving_atom": 177}, {"atoms": "Si2–O9", "group": "O(P)", "length_ang": 1.687, "bond_order": 0.61, "charge": -0.99, "hydrogen_bonds_accepted": 0, "angle_from_the_leaving_atom": 88}], "other_changing_bonds": [{"atoms": "O5–H17", "length_ang": 1.213, "bond_order": 0.41}, {"atoms": "O6–H17", "length_ang": 1.201, "bond_order": 0.42}]}, {"point": "the products' complex", "molecules": "SiH₃PO₆F⁻ + 4 H₂O", "free_energy_at_25_C_kJ_per_mol": {"ωB97M-V": -1.4, "PBE0-D3(BJ)": -8.5, "r²SCAN-D4": -9.0, "LC-ωPBE-D3(BJ)": -3.0, "ωB97M-V in C-PCM": -9.0}, "energy_without_thermal_terms_by_ωB97M-V_kJ_per_mol": -61.7, "centre": "Si2", "centre's_charge": 2.0, "centre's_neighbours": [{"atoms": "Si2–O5", "group": "OH₂, which leaves", "length_ang": 3.6, "bond_order": 0, "charge": -0.78, "hydrogen_bonds_accepted": 1}, {"atoms": "Si2–O1", "group": "OH", "length_ang": 1.612, "bond_order": 0.81, "charge": -0.94, "hydrogen_bonds_accepted": 0}, {"atoms": "Si2–O3", "group": "OH", "length_ang": 1.611, "bond_order": 0.81, "charge": -0.94, "hydrogen_bonds_accepted": 0}, {"atoms": "Si2–F4", "group": "F", "length_ang": 1.614, "bond_order": 0.61, "charge": -0.59, "hydrogen_bonds_accepted": 0}, {"atoms": "Si2–O10", "group": "O(P)", "length_ang": 1.633, "bond_order": 0.7, "charge": -1.0, "hydrogen_bonds_accepted": 0}]}], "barrier": {"at_25_C_kJ_per_mol": {"ωB97M-V": 31.7, "PBE0-D3(BJ)": 35.1, "r²SCAN-D4": 32.6, "LC-ωPBE-D3(BJ)": 27.1, "ωB97M-V in C-PCM": 34.1}, "range_over_the_methods_kJ_per_mol": 8.0, "that_range_as_percent_of_ωB97M-V's_barrier": 25, "by_ωB97M-V_it_runs": "from the reactants' complex to saddle 2", "its_parts_by_ωB97M-V_kJ_per_mol": {"energy_in_a_vacuum": 78.4, "the_continuum": -36.2, "zero_point_energy": -10.8, "thermal_enthalpy": -0.1, "minus_T_times_entropy": 0.3}, "the_same_rise_by_the_structures'_B3LYP-D4_kJ_per_mol": 43.8}, "rates": [{"celsius": 25, "barrier_by_ωB97M-V_kJ_per_mol": 31.7, "log10_of_the_rate_per_second_with_1_mol_per_L_of_etchant": {"ωB97M-V": 7.2, "PBE0-D3(BJ)": 6.6, "r²SCAN-D4": 7.1, "LC-ωPBE-D3(BJ)": 8.0, "ωB97M-V in C-PCM": 6.8}, "log10_of_the_dilute_rate_constant_from_the_separate_reactants_by_ωB97M-V_L_per_mol_s": 7.5}, {"celsius": 80, "barrier_by_ωB97M-V_kJ_per_mol": 41.3, "log10_of_the_rate_per_second_with_1_mol_per_L_of_etchant": {"ωB97M-V": 6.8, "PBE0-D3(BJ)": 7.4, "r²SCAN-D4": 8.0, "LC-ωPBE-D3(BJ)": 7.4, "ωB97M-V in C-PCM": 7.8}}, {"celsius": 160, "barrier_by_ωB97M-V_kJ_per_mol": 57.1, "log10_of_the_rate_per_second_with_1_mol_per_L_of_etchant": {"ωB97M-V": 6.1, "PBE0-D3(BJ)": 6.6, "r²SCAN-D4": 7.2, "LC-ωPBE-D3(BJ)": 6.6, "ωB97M-V in C-PCM": 6.9}}], "another_path": {"mechanism": "associative: the centre takes a new group, and the bond breaks afterwards", "points": ["the reactants' complex", "saddle 1", "intermediate 1", {"point": "saddle 3", "what": "Between the two ends of its descents, H18 moves from O9 to O13 and H24 moves from O13 to O3.", "unstable_mode_per_cm": "482i", "that_mode_mostly_changes": ["O3–H24", "O13–H24"], "free_energy_at_25_C_kJ_per_mol": {"ωB97M-V": 33.0, "PBE0-D3(BJ)": 29.5, "r²SCAN-D4": 22.4, "LC-ωPBE-D3(BJ)": 27.4, "ωB97M-V in C-PCM": 32.6}, "energy_without_thermal_terms_by_ωB97M-V_kJ_per_mol": -24.2, "centre": "Si2", "centre's_charge": 1.92, "centre's_neighbours": [{"atoms": "Si2–O5", "group": "OH, which leaves", "length_ang": 1.687, "bond_order": 0.67, "charge": -0.89, "hydrogen_bonds_accepted": 1}, {"atoms": "Si2–O1", "group": "OH", "length_ang": 1.663, "bond_order": 0.73, "charge": -0.94, "hydrogen_bonds_accepted": 0, "angle_from_the_leaving_atom": 120}, {"atoms": "Si2–O3", "group": "OH", "length_ang": 1.713, "bond_order": 0.6, "charge": -0.8, "hydrogen_bonds_accepted": 1, "angle_from_the_leaving_atom": 121}, {"atoms": "Si2–F4", "group": "F", "length_ang": 1.712, "bond_order": 0.49, "charge": -0.66, "hydrogen_bonds_accepted": 0, "angle_from_the_leaving_atom": 91}, {"atoms": "Si2–O10", "group": "O(P)", "length_ang": 1.759, "bond_order": 0.52, "charge": -1.02, "hydrogen_bonds_accepted": 0, "angle_from_the_leaving_atom": 87}], "other_changing_bonds": [{"atoms": "O3–H24", "length_ang": 1.261, "bond_order": 0.36}, {"atoms": "O9–H18", "length_ang": 1.512, "bond_order": 0.2}, {"atoms": "O13–H18", "length_ang": 1.04, "bond_order": 0.63}, {"atoms": "O13–H24", "length_ang": 1.163, "bond_order": 0.47}]}, {"point": "intermediate 2", "what": "an adduct", "molecules": "SiH₅PO₇F⁻ + 3 H₂O", "free_energy_at_25_C_kJ_per_mol": {"ωB97M-V": 26.2, "PBE0-D3(BJ)": 27.5, "r²SCAN-D4": 21.4, "LC-ωPBE-D3(BJ)": 25.4, "ωB97M-V in C-PCM": 24.0}, "energy_without_thermal_terms_by_ωB97M-V_kJ_per_mol": -43.5, "note": "It's the same molecule as intermediate 3, but for its conformer and any protons away from the centre, with a like group named as the one that leaves. So no saddle need be crossed between them.", "centre": "Si2", "centre's_charge": 1.92, "centre's_neighbours": [{"atoms": "Si2–O5", "group": "OH, which leaves", "length_ang": 1.657, "bond_order": 0.73, "charge": -0.92, "hydrogen_bonds_accepted": 0}, {"atoms": "Si2–O1", "group": "OH₂", "length_ang": 1.877, "bond_order": 0.41, "charge": -0.72, "hydrogen_bonds_accepted": 0, "angle_from_the_leaving_atom": 86}, {"atoms": "Si2–O3", "group": "OH", "length_ang": 1.656, "bond_order": 0.73, "charge": -0.92, "hydrogen_bonds_accepted": 0, "angle_from_the_leaving_atom": 124}, {"atoms": "Si2–F4", "group": "F", "length_ang": 1.726, "bond_order": 0.49, "charge": -0.62, "hydrogen_bonds_accepted": 1, "angle_from_the_leaving_atom": 92}, {"atoms": "Si2–O6", "group": "O(P)", "length_ang": 1.664, "bond_order": 0.64, "charge": -1.0, "hydrogen_bonds_accepted": 0, "angle_from_the_leaving_atom": 121}]}, {"point": "intermediate 3", "what": "an adduct", "molecules": "SiH₅PO₇F⁻ + 3 H₂O", "free_energy_at_25_C_kJ_per_mol": {"ωB97M-V": 27.3, "PBE0-D3(BJ)": 28.6, "r²SCAN-D4": 22.6, "LC-ωPBE-D3(BJ)": 26.4, "ωB97M-V in C-PCM": 25.5}, "energy_without_thermal_terms_by_ωB97M-V_kJ_per_mol": -43.9, "note": "It's the same molecule as intermediate 2, but for its conformer and any protons away from the centre, with a like group named as the one that leaves. So no saddle need be crossed between them.", "centre": "Si2", "centre's_charge": 1.92, "centre's_neighbours": [{"atoms": "Si2–O5", "group": "OH₂, which leaves", "length_ang": 1.876, "bond_order": 0.41, "charge": -0.72, "hydrogen_bonds_accepted": 0}, {"atoms": "Si2–O1", "group": "OH", "length_ang": 1.657, "bond_order": 0.73, "charge": -0.92, "hydrogen_bonds_accepted": 0, "angle_from_the_leaving_atom": 86}, {"atoms": "Si2–O3", "group": "OH", "length_ang": 1.656, "bond_order": 0.73, "charge": -0.92, "hydrogen_bonds_accepted": 0, "angle_from_the_leaving_atom": 86}, {"atoms": "Si2–F4", "group": "F", "length_ang": 1.727, "bond_order": 0.49, "charge": -0.62, "hydrogen_bonds_accepted": 1, "angle_from_the_leaving_atom": 177}, {"atoms": "Si2–O10", "group": "O(P)", "length_ang": 1.664, "bond_order": 0.64, "charge": -1.0, "hydrogen_bonds_accepted": 0, "angle_from_the_leaving_atom": 91}]}, {"point": "saddle 4", "what": "Between the two ends of its descents, Si2–O5 breaks.", "unstable_mode_per_cm": "150i", "that_mode_mostly_changes": ["Si2–O5"], "free_energy_at_25_C_kJ_per_mol": {"ωB97M-V": 28.7, "PBE0-D3(BJ)": 32.1, "r²SCAN-D4": 27.1, "LC-ωPBE-D3(BJ)": 31.4, "ωB97M-V in C-PCM": 28.5}, "energy_without_thermal_terms_by_ωB97M-V_kJ_per_mol": -35.4, "centre": "Si2", "centre's_charge": 1.96, "centre's_neighbours": [{"atoms": "Si2–O5", "group": "OH₂, which leaves", "length_ang": 2.322, "bond_order": 0.21, "charge": -0.78, "hydrogen_bonds_accepted": 0}, {"atoms": "Si2–O1", "group": "OH", "length_ang": 1.634, "bond_order": 0.76, "charge": -0.91, "hydrogen_bonds_accepted": 0, "angle_from_the_leaving_atom": 82}, {"atoms": "Si2–O3", "group": "OH", "length_ang": 1.633, "bond_order": 0.77, "charge": -0.9, "hydrogen_bonds_accepted": 0, "angle_from_the_leaving_atom": 84}, {"atoms": "Si2–F4", "group": "F", "length_ang": 1.652, "bond_order": 0.55, "charge": -0.6, "hydrogen_bonds_accepted": 1, "angle_from_the_leaving_atom": 177}, {"atoms": "Si2–O10", "group": "O(P)", "length_ang": 1.637, "bond_order": 0.69, "charge": -0.99, "hydrogen_bonds_accepted": 0, "angle_from_the_leaving_atom": 84}]}, "the products' complex"], "barrier_at_25_C_kJ_per_mol": {"ωB97M-V": 34.2, "PBE0-D3(BJ)": 40.8, "r²SCAN-D4": 38.7, "LC-ωPBE-D3(BJ)": 32.3, "ωB97M-V in C-PCM": 43.3}}, "net_reaction": {"about": "That bond's reaction with the neutral reagent, between separate molecules in the continuum with no explicit water, each at 1 mol/L but for water, which is pure. Against eight measured equilibria, ωB97M-V's net reactions are 28 kJ/mol (109%) too favourable for the four in which HF replaces a borate's OH, and 6 (47%) off on average for the rest.", "smiles": "O=P(O)(O)O + O[Si](O)(O)F >> O + O=P(O)(O)O[Si](O)(O)F", "free_energy_at_25_C_kJ_per_mol": {"ωB97M-V": 13.5, "PBE0-D3(BJ)": 13.1, "r²SCAN-D4": 14.4, "LC-ωPBE-D3(BJ)": 11.4, "CCSD(T)": 11.7, "ωB97M-V in C-PCM": 14.5}, "energy_without_thermal_terms_by_ωB97M-V_kJ_per_mol": -4.9}, "other_saddles_or_held_points": {"about": "These are the structures' own B3LYP-D4 energies, with no thermal terms, above the reactants' complex. None is on the paths above.", "list": [{"between": ["intermediate 3", "intermediate 1"], "is_a_saddle": true, "energy_kJ_per_mol": 43.0, "changing_bonds_ang": ["O–H 1.15", "O–H 1.62", "O–H 1.28"]}]}, "starts_in_the_search": 10480, "series": ["Si–OH, with OH or F on the centre, in which what changes is the number of F groups on the centre", "Si(OH)₂F–OH with each etchant"], "structures_ang": {"the separate cluster": ["O -1.087 -1.129 0.441", "Si -0.142 0.113 -0.001", "O 1.451 -0.195 -0.054", "O -0.678 0.520 -1.471", "F -0.366 1.325 1.038", "H -0.945 -1.585 1.284", "H 1.980 -0.239 0.757", "H -0.212 1.190 -1.994"], "the reactants' complex": ["O 1.571 1.391 -1.256", "Si 2.162 -0.112 -1.137", "O 2.084 -0.680 0.389", "F 3.706 -0.009 -1.590", "O 1.537 -1.192 -2.170", "O -2.039 0.664 -0.947", "P -1.653 1.220 0.394", "O -1.711 0.091 1.515", "O -2.753 2.264 0.924", "O -0.340 1.967 0.463", "O -1.061 -1.674 -1.763", "O -0.335 -2.060 0.889", "O 1.555 1.168 2.217", "H 0.820 1.649 -0.644", "H 1.970 -0.016 1.133", "H 0.567 -1.406 -2.090", "H -1.180 -0.744 1.299", "H -3.667 1.938 0.868", "H -1.487 -0.803 -1.521", "H -1.626 -2.090 -2.430", "H 0.573 -1.703 0.781", "H -0.648 -2.172 -0.035", "H 1.162 0.783 3.015", "H 0.791 1.527 1.696"], "saddle 1": ["O -0.318 -2.254 1.543", "Si -1.303 -1.824 0.300", "O -2.067 -0.386 0.318", "F -2.581 -2.764 0.739", "O -0.991 -2.496 -1.186", "O -0.429 1.638 -0.354", "P 0.774 0.785 -0.706", "O 1.072 0.829 -2.263", "O 2.111 1.434 -0.155", "O 0.623 -0.650 -0.245", "O -0.655 2.425 2.237", "O -0.130 -1.182 -3.436", "O 2.011 1.950 2.419", "H 0.541 -1.806 1.497", "H -1.550 0.425 0.075", "H -1.590 -3.217 -1.436", "H 0.630 0.071 -2.766", "H 2.102 1.642 0.835", "H -1.202 1.759 2.681", "H -0.636 2.147 1.285", "H -0.430 -1.692 -2.644", "H 0.495 -1.765 -3.893", "H 1.045 2.164 2.495", "H 2.476 2.767 2.658"], "intermediate 1": ["O 2.833 0.315 -0.674", "Si 1.604 1.007 0.207", "O 1.354 0.587 1.820", "F 2.665 2.277 0.686", "O 0.571 2.120 -0.527", "O 1.497 -1.787 -1.924", "P 0.247 -1.459 -1.175", "O -0.980 -1.113 -2.112", "O -0.231 -2.714 -0.359", "O 0.405 -0.272 -0.207", "O -1.069 -0.173 2.804", "O -1.104 1.455 -2.535", "O -2.083 -2.228 1.373", "H 2.574 -0.481 -1.185", "H 1.839 1.151 2.441", "H 0.903 3.030 -0.501", "H -1.069 -0.123 -2.322", "H -0.988 -2.535 0.304", "H -1.749 -1.446 1.892", "H -1.630 0.615 2.756", "H -1.981 1.815 -2.336", "H -0.517 1.766 -1.796", "H -2.895 -1.920 0.941", "H -0.197 0.111 2.428"], "saddle 2": ["O -2.899 0.364 0.335", "Si -1.461 0.501 1.160", "O -1.396 0.722 2.807", "F -1.444 -1.185 1.394", "O -1.417 2.325 0.828", "O 0.634 2.702 -0.330", "P 0.929 1.220 -0.632", "O 2.348 0.793 -0.457", "O -0.011 0.370 0.309", "O 0.395 0.961 -2.097", "O 0.255 -2.734 -0.220", "O 0.163 -1.565 -2.666", "O 2.781 -1.775 0.340", "H -3.225 1.202 -0.022", "H -1.312 1.634 3.117", "H -1.849 2.965 1.412", "H -0.403 2.698 0.276", "H -0.348 -2.204 0.339", "H 0.183 -2.033 -1.786", "H 1.160 -2.438 0.047", "H 0.345 -0.022 -2.356", "H 0.916 -1.922 -3.162", "H 2.997 -1.752 1.284", "H 2.659 -0.827 0.080"], "the products' complex": ["O 2.098 1.862 -0.773", "Si 1.703 0.315 -0.550", "O 1.119 -0.297 -1.921", "F 3.028 -0.512 -0.140", "O 1.865 3.326 1.417", "O -1.392 -0.422 1.972", "P -0.605 0.725 1.411", "O -1.367 1.420 0.200", "O -0.161 1.813 2.343", "O 0.710 0.079 0.725", "O -0.894 -2.869 0.967", "O -2.583 -0.184 -1.488", "O -0.721 -2.183 -1.614", "H 2.088 2.463 0.031", "H 0.472 -1.055 -1.865", "H 2.620 3.231 2.018", "H -1.835 0.795 -0.440", "H 1.124 2.811 1.841", "H -1.060 -1.976 1.375", "H -0.051 -3.165 1.342", "H -1.968 -0.945 -1.631", "H -2.665 0.244 -2.354", "H -0.779 -2.959 -2.191", "H -0.748 -2.520 -0.673"], "saddle 3": ["O 1.746 0.078 -1.374", "Si 0.845 0.645 -0.096", "O 0.747 -0.293 1.334", "F 2.226 1.425 0.551", "O 0.034 2.119 -0.215", "O -0.152 -1.427 -2.692", "P -1.176 -1.190 -1.610", "O -2.491 -0.498 -2.217", "O -1.634 -2.422 -0.848", "O -0.654 -0.130 -0.591", "O -2.014 2.151 -2.107", "O 2.593 -0.213 3.281", "O -0.688 -2.238 1.511", "H 1.224 -0.481 -1.995", "H 1.452 -0.213 2.032", "H 0.575 2.890 0.009", "H -2.373 0.494 -2.281", "H -1.123 -2.362 0.574", "H -1.661 2.551 -2.916", "H -1.273 2.189 -1.455", "H 3.026 0.652 3.370", "H 2.186 -0.373 4.147", "H -1.407 -2.058 2.140", "H -0.008 -1.297 1.451"], "intermediate 2": ["O 0.694 -1.527 -0.992", "Si 0.496 -1.108 0.826", "O 2.025 -1.710 1.027", "F 0.296 -0.801 2.513", "O -0.873 -2.040 0.762", "O 0.428 0.519 0.485", "P -0.388 1.619 -0.323", "O -0.590 2.762 0.776", "O -1.720 1.054 -0.744", "O 0.491 2.181 -1.407", "O -1.565 -1.134 -2.265", "O -1.034 1.575 3.130", "O 2.220 0.250 -2.178", "H 1.348 -0.928 -1.477", "H 2.362 -1.646 1.933", "H -1.358 -2.091 1.598", "H -0.832 2.387 1.673", "H 1.632 1.027 -1.975", "H -1.415 -0.882 -3.189", "H -1.719 -0.276 -1.777", "H -0.590 0.715 2.975", "H -1.963 1.351 3.299", "H -0.164 -1.467 -1.524", "H 2.219 0.168 -3.144"], "intermediate 3": ["O -0.406 0.641 -2.155", "Si -0.269 1.261 -0.624", "O 0.192 2.815 -0.285", "F -1.951 1.645 -0.551", "O 1.560 0.875 -0.784", "O 0.901 -1.269 2.214", "P -0.211 -1.229 1.202", "O -1.581 -1.504 1.977", "O -0.087 -2.143 0.011", "O -0.402 0.270 0.706", "O 2.664 0.685 1.588", "O 1.959 -1.580 -1.608", "O -3.551 -0.335 0.599", "H -1.310 0.640 -2.503", "H -0.543 3.410 -0.079", "H 2.054 0.880 0.098", "H -2.374 -1.151 1.476", "H -3.904 -0.877 -0.123", "H 2.088 -0.064 1.904", "H 3.564 0.324 1.560", "H 1.700 -1.736 -2.529", "H 1.758 -0.027 -1.195", "H 1.197 -1.912 -1.056", "H -3.049 0.381 0.156"], "saddle 4": ["O -0.157 2.778 -0.698", "Si -0.743 1.271 -0.464", "O -1.483 0.443 -1.662", "F -2.132 1.733 0.302", "O 1.198 0.699 -1.604", "O 1.680 -1.113 1.700", "P 0.233 -1.035 1.311", "O -0.626 -1.088 2.654", "O -0.283 -2.031 0.310", "O -0.056 0.448 0.773", "O 3.195 0.608 0.259", "O 0.913 -1.961 -2.100", "O -3.096 -0.176 2.205", "H 0.660 2.842 -1.214", "H -0.947 0.003 -2.335", "H 1.958 0.743 -0.968", "H -1.582 -0.821 2.519", "H -2.914 0.529 1.555", "H 2.693 -0.009 0.855", "H 3.293 1.427 0.767", "H 0.437 -2.070 -1.233", "H 1.172 -0.252 -1.883", "H 0.254 -2.163 -2.782", "H -3.666 -0.805 1.735"]}, "run_times": ["search by a learned potential (OrbMol-v2) plus a model of solvation (24 atoms): 871 s on 32 vCPUs (AMD EPYC).", "convergence of saddles, with the descents to their ends, by B3LYP-D4 in C-PCM water, in PySCF, 5 runs (24 atoms): 536 to 748 s each on 8 vCPUs (AMD EPYC, Intel Xeon).", "relaxation of the lowest candidates by B3LYP-D4 in C-PCM water, in PySCF, 5 runs (24 atoms): 295 to 569 s each on 8 vCPUs (AMD EPYC, Intel Xeon).", "vibrations by B3LYP-D4 in C-PCM water, in PySCF, 11 runs (13 to 24 atoms): 157 to 1,577 s each on 16 vCPUs (AMD EPYC, Intel Xeon).", "def2-TZVPD single points in PySCF, in four functionals in SMD water, and in ωB97M-V also in C-PCM and a vacuum, 15 runs (3 to 24 atoms): 18 to 1,093 s each on 4 vCPUs (AMD EPYC, Intel Xeon).", "search by a learned potential (OrbMol-v2) plus a model of solvation, 3 runs (3 to 8 atoms): 10 to 161 s each on 4 vCPUs (AMD EPYC).", "relaxation of the lowest candidates by B3LYP-D4 in C-PCM water, in PySCF, 5 runs (3 to 16 atoms): 17 to 359 s each on 4 vCPUs (AMD EPYC).", "vibrations by B3LYP-D4 in C-PCM water, in PySCF, 3 runs (3 to 8 atoms): 7 to 79 s each on 4 vCPUs (AMD EPYC).", "search by a learned potential (OrbMol-v2) plus a model of solvation, 2 runs (13 to 16 atoms): 104 to 438 s each on 16 vCPUs (AMD EPYC, Intel Xeon)."]}